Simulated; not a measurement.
{"formula": "CaIrO4", "space_group": "P2_1", "property": "electronic permittivity and Born charges", "method": {"name": "HSE06 perturbation theory, with the ions held, on the structure from r²SCAN, in its magnetic order", "program": "dft", "known_error": "In our tests of HSE06 on 15 magnetic insulators, beside four in which it gave no value or didn't finish, the electronic permittivity was typically 6% from the measured one, and no crystal's mean error was much over 10%, except in two compounds of Eu, whose values were 20 and 51% too high, but no tested crystal had a moment on a 4d or 5d metal."}, "notes": ["HSE06, or a U, can also open a gap in a crystal that is really a metal, and an insulator's response then doesn't apply to it.", "The indices and the reflectance, at normal incidence, hold well below the gap and above the vibrations, and the polarisability is by Clausius and Mossotti's relation. A single permittivity is a mean over directions, and the single index and the reflectance follow from the mean electronic permittivity. The principal indices are listed lowest first, and the birefringence is their spread.", "Tensors have x along a and y in the plane of a and b, and a Born tensor is that of the atom at its site's listed position, with a row for each direction of the field. An element's sites are numbered in the structure's order.", "The structure's stability wasn't tested in HSE06.", "The remaining notes are on the crystal's structure and ground state.", "Without a U, r²SCAN can turn an insulating oxide or halide with moments into a metal.", "The magnetic orders were compared without spin–orbit coupling, which is strong on Ir, and can change which is lowest.", "r²SCAN can give a metal moments that are too large, or that the real one lacks, and can choose the wrong order."], "caution": "Some of these results are doubtful; see the notes after them.", "values": {"electronic_permittivity": 9.69, "refractive_index": 3.11, "principal_refractive_indices": [2.507, 3.243, 3.502], "birefringence": 0.995, "reflectance_below_the_gap": 0.264, "electronic_polarisability_Å3_per_formula_unit": 13.0, "electronic_permittivity_tensor": [[12.3, 0, 0.03], [0, 10.5, 0], [0.03, 0, 6.29]], "born_charges_e": [{"site": "Ca", "mean": 3.11, "tensor": [[2.5, 0.48, -0.24], [-1.1, 2.53, 0.2], [0.37, 1.27, 4.3]]}, {"site": "Ir", "mean": 7.96, "tensor": [[10.94, -0.91, -0.13], [1.47, 8.74, -2.83], [0, 0.36, 4.2]]}, {"site": "O1", "mean": -3.33, "tensor": [[-5.28, 2.54, 0.89], [2.38, -3.76, 0.05], [0.29, 0.07, -0.97]]}, {"site": "O2", "mean": -2.25, "tensor": [[-1.44, 0.24, -0.41], [0.05, -1.9, -1.04], [-0.45, -0.52, -3.41]]}, {"site": "O3", "mean": -2.09, "tensor": [[-1.45, 0.29, -0.29], [0.11, -1.68, -1.16], [-0.28, -0.56, -3.13]]}, {"site": "O4", "mean": -3.4, "tensor": [[-5.27, 2.99, 0.18], [2.48, -3.93, 0.01], [0.07, -0.09, -0.99]]}]}, "structure": {"cell": {"a": 5.324, "b": 4.898, "c": 5.753, "beta": 101.96}, "sites": [["Ca", "2a", 0.2466, 0, 0.0677], ["Ir", "2a", 0.2475, 0.5602, 0.5005], ["O", "2a", 0.0219, 0.87, 0.382], ["O", "2a", 0.1437, 0.4235, 0.191], ["O", "2a", 0.3536, 0.7079, 0.8014], ["O", "2a", 0.4805, 0.2564, 0.616]], "relaxed_in": "r²SCAN", "starting_structure": "a calculated one from the Alexandria database"}, "ground_state": {"method": "r²SCAN", "program": "dft", "energy_above_hull_meV_per_atom": 55, "magnetic_order": "antiferromagnetic"}, "notes_on_the_results": {"notes": ["The crystal has no gap in r²SCAN, and a separate run found one of 1.07 eV in HSE06. That gap is without spin–orbit coupling, which could narrow or close it.", "Where the gap without exact exchange is narrow or closed, as it is here, HSE06's electronic permittivity can be far off.", "The remaining notes are on the crystal's structure and ground state.", "The crystal's relaxation began in space group P2_1/c with 12 atoms in the primitive cell, and didn't keep that symmetry.", "The pattern of the opposed spins is in doubt, since the order that was lowest in rougher runs seems to lack a change of structure by which the ground state gained."]}, "run_times": {"this_property": ["HSE06 single point (12 atoms, 60 k-points, spin-polarised): 55 s on 16 vCPUs (AMD EPYC).", "HSE06 DFPT permittivity and Born charges with their ground state (12 atoms, 60 k-points, further k-points of its own for the field's response, spin-polarised): 13 min on 32 vCPUs (AMD EPYC).", "Together these used 7.3 vCPU-hours."]}}